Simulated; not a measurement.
{"formula": "HfCo8Zn3", "space_group": "P3m1", "property": "electric field gradients and quadrupole couplings", "method": {"name": "r²SCAN", "program": "dft", "known_error": "In our tests on 74 crystals, none a known magnet or with a U, 83 quadrupole couplings lay typically 10% from the measured ones, but small ones can be far off, and in four salts with nearly degenerate d orbitals Fe's Mössbauer splittings were mostly 1.6 to 3 times too large."}, "notes": ["The gradients are for atoms at rest. Vzz is the tensor's principal value of largest size. A coupling is the size of eQVzz/h, for the isotope's tabulated quadrupole moment Q (Stone, IAEA, INDC(NDS)-0833, 2021). A site's number counts its element's sites in the structure's order.", "Spin–orbit coupling is left out, which can move the gradients at and beside Hf. In our tests it moved some heavy elements' by next to nothing, and Bi's in Bi₂Se₃ by over half.", "The gradients are those of the magnetic state, whose order, uneven filling of the orbitals or slight distortion can give a site a gradient or an asymmetry that the structure's symmetry forbids. Where it makes a site's atoms differ, the largest is given. An NQR line leaves out the hyperfine field of that order, which would split it.", "The remaining notes are on the crystal's structure and ground state.", "r²SCAN puts the magnetic metals Cr, Fe and Co too low in energy beside many of their compounds, so one that has been made can seem unstable, most of all where that element is among its competing phases.", "r²SCAN can give a metal moments that are too large, or that the real one lacks, and can choose the wrong order."], "caution": "Some of these results are doubtful; see the notes after them.", "structure": {"cell": {"a": 4.738, "c": 7.703}, "sites": [["Hf", "1a", 0, 0, 0], ["Co", "1b", "1/3", "2/3", 0.067], ["Co", "1b", "1/3", "2/3", 0.5698], ["Co", "3d", 0.1636, 0.8364, 0.3192], ["Co", "3d", 0.5046, 0.4954, 0.8121], ["Zn", "1a", 0, 0, 0.6205], ["Zn", "1c", "2/3", "1/3", 0.1384], ["Zn", "1c", "2/3", "1/3", 0.5059]], "relaxed_in": "r²SCAN", "starting_structure": "a calculated one from the Alexandria database"}, "values": {"sites": {"Hf": {"Vzz_1e21_V_per_m2": -4.88, "asymmetry": 0.0, "isotope": "177Hf", "quadrupole_coupling_size_MHz": 398, "highest_NQR_line_MHz": 85.2}, "Co1": {"Vzz_1e21_V_per_m2": -3.04, "asymmetry": 0.0, "Vzz_axis": "along c", "isotope": "59Co", "quadrupole_coupling_size_MHz": 30.9, "highest_NQR_line_MHz": 6.62}, "Co2": {"Vzz_1e21_V_per_m2": -2.79, "asymmetry": 0.0, "Vzz_axis": "along c", "isotope": "59Co", "quadrupole_coupling_size_MHz": 28.3, "highest_NQR_line_MHz": 6.06}, "Co3": {"Vzz_1e21_V_per_m2": -5.1, "asymmetry": 0.92, "Vzz_axis": "at 31° to its shortest bond (to Co)", "isotope": "59Co", "quadrupole_coupling_size_MHz": 51.8, "highest_NQR_line_MHz": 10.1}, "Co4": {"Vzz_1e21_V_per_m2": -2.6, "asymmetry": 0.12, "Vzz_axis": "at 32° to its shortest bond (to Co)", "isotope": "59Co", "quadrupole_coupling_size_MHz": 26.4, "highest_NQR_line_MHz": 5.65}, "Zn1": {"Vzz_1e21_V_per_m2": -2.36, "asymmetry": 0.0, "isotope": "67Zn", "quadrupole_coupling_size_MHz": 6.95, "highest_NQR_line_MHz": 2.09}, "Zn2": {"Vzz_1e21_V_per_m2": 1.1, "asymmetry": 0.0, "isotope": "67Zn", "quadrupole_coupling_size_MHz": 3.25, "highest_NQR_line_MHz": 0.974}, "Zn3": {"Vzz_1e21_V_per_m2": -0.48, "asymmetry": 0.0, "isotope": "67Zn", "quadrupole_coupling_size_MHz": 1.4, "highest_NQR_line_MHz": 0.421}}}, "ground_state": {"method": "r²SCAN", "program": "dft", "energy_above_hull_meV_per_atom": 83, "magnetic_order": "ferromagnetic"}, "notes_on_the_results": {"notes": ["By Löwdin's projections, Co1's d orbitals hold 7.82 electrons, and dxy + dx²−y² − (dxz + dyz)/2 − dz² is +0.12, with z along the axis of Vzz; Co2's d orbitals hold 7.82 electrons, and dxy + dx²−y² − (dxz + dyz)/2 − dz² is +0.16, with z along the axis of Vzz; Co3's d orbitals hold 7.81 electrons, and dxy + dx²−y² − (dxz + dyz)/2 − dz² is +0.05, with z along the axis of Vzz. These counts move charge from anions to cations, so they compare only between sites with like neighbours, and to about 0.03 electron. A positive imbalance makes Vzz more positive, but uneven p orbitals, which aren't counted, often outweigh it.", "At Hf, Zn1, Zn2 and Zn3, a coarser mesh of k-points may change the gradient by up to a quarter, or by 0.04 × 10²¹ V/m² where it is small.", "Where the asymmetry is near 1, Vzz's sign and axis say little."]}, "run_times": {"this_property": ["r²SCAN single point with electric field gradients, 2 runs (12 atoms, spin-polarised): 1.8 min (756 k-points) and 5.5 min (1,728 k-points) on 16 vCPUs (Intel Xeon).", "r²SCAN single point (12 atoms, 864 k-points, spin-polarised): 80 s on 16 vCPUs (AMD EPYC).", "Together these used 2.3 vCPU-hours."]}}